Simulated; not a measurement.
{"formula": "PdPt4Sb2", "space_group": "P4/mmm", "property": "electric field gradients and quadrupole couplings", "method": {"name": "r²SCAN", "program": "our DFT code", "known_error": "These runs use's own PAW data, which differ from the ground state's."}, "notes": ["The gradients are for atoms at rest. Vzz is the tensor's principal value of largest size. A coupling is the size of eQVzz/h, for the isotope's tabulated quadrupole moment Q (Stone, IAEA, INDC(NDS)-0833, 2021). A site's number counts its element's sites in the structure's order.", "Spin–orbit coupling is left out, which can move the gradients at and beside Pt and Sb. In our tests it moved some heavy elements' by next to nothing, and Bi's in Bi₂Se₃ by over half.", "We haven't compared a gradient at Pt with measurement, so the known error doesn't cover it."], "caution": "Some of these results are doubtful; see the notes after them.", "values": {"sites": {"Pd": {"Vzz_1e21_V_per_m2": -7.63, "asymmetry": 0.0, "isotope": "105Pd", "quadrupole_coupling_size_MHz": 122, "highest_NQR_line_MHz": 36.5}, "Pt": {"Vzz_1e21_V_per_m2": 12.6, "asymmetry": 0.28, "Vzz_axis": "along c"}, "Sb1": {"Vzz_1e21_V_per_m2": -3.99, "asymmetry": 0.0, "isotope": "121Sb", "quadrupole_coupling_size_MHz": 52.4, "highest_NQR_line_MHz": 15.7}, "Sb2": {"Vzz_1e21_V_per_m2": 6.9, "asymmetry": 0.0, "isotope": "121Sb", "quadrupole_coupling_size_MHz": 90.6, "highest_NQR_line_MHz": 27.2}}}, "structure": {"cell": {"a": 3.96, "c": 7.904}, "sites": [["Pd", "1a", 0, 0, 0], ["Pt", "4i", 0, 0.5, 0.2671], ["Sb", "1b", 0, 0, 0.5], ["Sb", "1c", 0.5, 0.5, 0]], "relaxed_in": "r²SCAN", "starting_structure": "a calculated one from the Alexandria database"}, "ground_state": {"method": "r²SCAN", "program": "our DFT code", "energy_above_hull_meV_per_atom": 57, "magnetic_order": "none"}, "notes_on_the_results": {"notes": ["By Löwdin's projections in our DFT code, Pt's d orbitals hold 9.09 electrons, and dxy + dx²−y² − (dxz + dyz)/2 − dz² is −0.04, with z along the axis of Vzz. These counts move charge from anions to cations, so they compare only between sites with like neighbours, and to about 0.03 electron. A positive imbalance makes Vzz more positive, but uneven p orbitals, which aren't counted, often outweigh it.", "The gradient at Pd and Pt is what is left of large parts that cancel. In our repeats of gradients over 0.3 × 10²¹ V/m² that passed our other checks, our DFT code's and VASP's sizes differed by over a quarter at 3 of 36 sites of Pd.", "At Pd, Sb1 and Sb2, a coarser mesh of k-points may change the gradient by up to a quarter, or by 0.04 × 10²¹ V/m² where it is small."]}, "run_times": {"this_property": ["Our DFT code, r²SCAN single point with electric field gradients (7 atoms, 3,150 k-points): 1.8 min on 4 vCPUs (Intel Xeon).", "Our DFT code, r²SCAN single point with electric field gradients on a coarser k-mesh as a check (7 atoms, 1,536 k-points): 38 s on 4 vCPUs (Intel Xeon).", "Our DFT code, r²SCAN single point (7 atoms, 810 k-points): 23 s on 4 vCPUs (AMD EPYC).", "Together these used 11 vCPU-minutes."]}}